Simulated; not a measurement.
{"formula": "ZrSiO4", "space_group": "I4_1/amd", "property": "relaxed structure and ground state", "method": {"name": "B3LYP", "program": "dft", "in_general": "The crystal is relaxed with density functional theory in a plane-wave PAW code, using B3LYP, a hybrid functional that was fitted to molecules, with a fifth of exact exchange, with spin. DFT starts from a learned potential's guess (PET-MAD or PET-OMat) where that lies near the starting structure, and from the starting structure too where the guess goes far. A few collinear magnetic orders are tried wherever a moment survives, and the relaxation keeps the starting symmetry unless such an order lowers it. All this is at 0 K, for perfectly ordered crystals, without zero-point energy, spin–orbit coupling, a Hubbard U or long-range dispersion forces. Here r²SCAN relaxes each crystal first and searches its magnetic orders. B3LYP then relaxes it again on a coarser k-mesh, and its energy is corrected to the usual mesh by the change that r²SCAN shows between the two. In HSE06, where we tested it, that leaves an error of about 2 meV per atom in an insulator, and up to 20 in a metal. Where both functionals give a crystal no moments and a gap of over 0.15 eV, and r²SCAN shows that the coarser mesh displaces its structure, that is corrected in the same way."}, "values": {"volume_Å3_per_atom": 11.11, "density_g_per_cm3": 4.57, "formation_energy_eV_per_atom": -3.41, "band_gap_eV": 6.64, "least_direct_gap_eV": 6.88, "magnetic_order": "none"}, "structure": {"origin_choice": 2, "cell": {"a": 6.658, "c": 6.013}, "sites": [["Zr", "4a", 0, 0.75, 0.125], ["Si", "4b", 0, 0.25, 0.375], ["O", "16h", 0, 0.0666, 0.1961]], "relaxed_in": "B3LYP", "starting_structure": "a measured one from the Crystallography Open Database", "before_relaxation": {"space_group": "I4_1/amd", "origin_choice": 2, "cell": {"a": 6.614, "c": 5.985}, "sites": [["Zr", "4a", 0, 0.75, 0.125], ["Si", "4b", 0, 0.25, 0.375], ["O", "16h", 0, 0.0658, 0.1954]]}}, "measured": ["Measured at an unlisted temperature: a = 6.604 Å and c = 5.978 Å (Kolesov et al., European Journal of Mineralogy, 2001; COD 9005518). The relaxed volume is 2.2% larger. In the measured cell, the relaxed fractional coordinates put every atom within 0.01 Å of its measured place.", "The calculation began from the structure of COD 9002555 (Finch et al., American Mineralogist 86, 681, 2001)."], "notes_on_the_results": {"notes": ["Relaxed ZrSiO₄: space group I4_1/amd, 12 atoms in the primitive cell, 11.11 Å³ per atom, 4.57 g/cm³", "Neighbours: Zr has 8 O (4 at 2.15 and 4 at 2.28 Å). Si has 4 O at 1.63 Å [SiO₄ tetrahedron, angles 97 to 116°]. O has 1 Si at 1.63 Å and 2 Zr at 2.15 and 2.28 Å. The shortest Zr–Si distance is 3.01 Å, Zr–Zr 3.65 Å and Si–Si 3.65 Å.", "Formation energy: −3.410 eV per atom, from hcp Zr (space group P6_3/mmc), Si (space group Fd-3m) and O₂ molecules.", "Magnetism: no moments.", "r²SCAN had relaxed the crystal to 10.95 Å³ per atom.", "Band gap (B3LYP): 6.64 eV, indirect, from Γ to a point near k = (0.42, 0.42, 0.5). The least direct gap is 6.88 eV, at Γ. On this structure r²SCAN's gap is 5.13 eV, and its least direct gap is 5.34 eV. Here k is in the reciprocal axes of the conventional cell."]}, "run_times": {"this_calculation": ["r²SCAN single point, 4 runs (12 atoms): from 2 s (3×3×3 k-mesh) to 7 s (4×4×4 k-mesh, spin-polarised) on 4 vCPUs, summing to 17 s.", "r²SCAN relaxation (12 atoms, 4×4×4 k-mesh, 4 steps): 7 s on 4 vCPUs (AMD EPYC).", "B3LYP relaxation (12 atoms, 3×3×3 k-mesh, 5 steps): 79 s on 16 vCPUs (Intel Xeon).", "r²SCAN single point with band energies, 3 runs (12 atoms, 4×4×4 k-mesh): from 3 s (bands at 24 k-points) to 5 s (bands at 60 k-points) on 4 vCPUs (Intel Xeon), summing to 11 s.", "B3LYP single point with band energies (12 atoms, 45 k-points, bands at 3 k-points): 35 s on 16 vCPUs (Intel Xeon).", "Together these used 33 vCPU-minutes."]}}